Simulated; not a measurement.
{"formula": "Tl4HoEr3S8", "space_group": "R-3m", "property": "band gap", "method": {"name": "HSE06, without phonons or spin–orbit coupling, but for the values that name the coupling", "program": "our DFT code", "known_error": "In our tests on six semiconductors with 4f electrons in the core, HSE06's gap was narrower than the measured one, mostly an edge of absorption, by 0.35 eV on average and by up to 0.6."}, "notes": ["Whether the gap is direct is left open, since the calculated cell is nearly 4 copies of a smaller one, whose bands it folds together.", "Real 4f levels can lie within the gap, and absorb light below it.", "The remaining notes are on the crystal's structure and ground state.", "Ho and Er are calculated as trivalent, with their 4f electrons held in the core, so those moments and levels are left out. Their PAW files are pslibrary's, regenerated with an added f projector that was set by agreement with VASP.", "The ground state's values with spin–orbit coupling are our DFT code's without it, plus the changes that VASP finds in r²SCAN, since our DFT code can't add it with our PAW files that hold 4f electrons in the core."], "caution": "The crystal's structure or ground state is in some doubt; see the notes after the results.", "structure": {"cell": {"a": 7.898, "c": 22.39}, "sites": [["Tl", "3a", 0, 0, 0], ["Tl", "9e", 0.5, 0, 0], ["Ho", "3b", 0, 0, 0.5], ["Er", "9d", 0.5, 0, 0.5], ["S", "6c", 0, 0, 0.2326], ["S", "18h", 0.1662, 0.8338, 0.1006]], "relaxed_in": "r²SCAN+rVV10", "starting_structure": "a calculated one from the Alexandria database"}, "values": {"band_gap_eV": 1.91, "gap_type": null, "least_direct_gap_eV": null, "band_gap_with_spin_orbit_eV": 1.79}, "ground_state": {"method": "r²SCAN+rVV10", "program": "our DFT code", "energy_above_hull_meV_per_atom": 0, "band_gap_eV": 1.59, "band_gap_with_spin_orbit_eV": 1.47, "magnetic_order_without_4f_moments": "none"}, "notes_on_the_results": {"notes": ["The gap with spin–orbit coupling is HSE06's, less the 0.12 eV that the coupling takes from the gap in VASP's r²SCAN on this structure. That is only an estimate, and may be too wide, since VASP's band edges weren't searched for. The coupling can't be added in our DFT code, since our PAW files with 4f electrons in the core are only scalar-relativistic.", "The remaining notes are on the crystal's structure and ground state.", "The ground state's band edges weren't searched for again with spin–orbit coupling, so its gap with that may be too wide."]}, "run_times": {"this_property": ["Our DFT code, HSE06 single point with band energies (16 atoms, 25 k-points, bands at 1 k-point): 39 s on 16 vCPUs (AMD EPYC)."]}}